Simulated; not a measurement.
{"formula": "Nb3Al2C", "space_group": "P4_132", "property": "surface energy and work function", "of": {"face": "(1 1 1)", "terminations": ["Al, with Nb3C at 0.36 Å beneath it as cut", "3 Al, with 3 Nb at 0.59 Å beneath it as cut"]}, "method": {"name": "r²SCAN on a slab", "program": "dft", "known_error": "In our r²SCAN tests, work functions were 0.2 eV too low on average and up to 0.7 (37 faces of 16 crystals), and five elements' mean surface energies within 21% of measurement; compounds' are untested."}, "notes": ["The surface stress is rough: in our test on one face of a metal, it went from 0.8 to 1.9 N/m with the mesh and the thickness.", "The cut breaks 27.5 Nb–Al (2.92 to 3.03 Å), 13.8 Nb–Nb (2.95 to 3.00 Å), 6.9 Al–Al (2.62 Å) and 6.9 Nb–C (2.22 Å) bonds per nm², for the two new faces together.", "The slab's two sides differ, so its energy and stress are their means, and any pair of numbers is in the order of the terminations.", "The slab is bare and stoichiometric. A learned potential (PET-OMat) chose its cut and starting positions, from which r²SCAN relaxed it, with its middle held. A reconstruction may have been missed, and no other thickness was tried."], "values": {"mean_surface_energy_J_per_m2": 2.49, "work_function_eV": [4.01, 4.4], "mean_tensile_surface_stress_averaged_over_directions_N_per_m": 1.5, "outer_atoms_move_out_from_slab_middle_A": [{"Al": -0.09}, {"Al": -0.11}]}, "structure": {"cell": {"a": 7.095}, "sites": [["Nb", "12d", 0.125, 0.2055, 0.4555], ["Al", "8c", 0.0707, 0.0707, 0.0707], ["C", "4a", 0.375, 0.375, 0.375]], "relaxed_in": "r²SCAN", "starting_structure": "a calculated one from the Materials Project", "slab": {"atoms": 72, "thickness_A": 12.3, "surface_cell": {"a": 10.03, "b": 10.03, "gamma": 60.0}}}, "ground_state": {"method": "r²SCAN", "program": "dft", "energy_above_hull_meV_per_atom": 0, "magnetic_order": "none"}, "notes_on_the_results": {"notes": ["Another cut of this face gives 2.49 J/m², as the mean of its two sides."]}, "run_times": {"this_property": ["The learned potential PET-OMat, first guess at the structure, which DFT may not use (24 atoms): 9 s on 4 vCPUs (AMD EPYC).", "The learned potential PET-OMat, screening and relaxations of candidate slabs, 4 runs: from 45 s (at most 112 atoms, 1 face) to 2.1 min (at most 200 atoms, 3 faces) on 16 vCPUs, summing to 6.1 min.", "r²SCAN relaxation in a fixed cell, 5 runs (cell with vacuum): from 4.9 min (72 atoms, 16 k-points, 6 steps) to 50 min (96 atoms, 16 k-points, 7 steps) on 16 vCPUs (AMD EPYC), summing to 89 min.", "r²SCAN single point, 9 runs: from 58 s (24 atoms, 576 k-points) to 15 min (96 atoms, 36 k-points, cell with vacuum) on 16 vCPUs, summing to 31 min.", "Together these used 34 vCPU-hours.", "These runs were for 5 cuts of its faces together."]}}